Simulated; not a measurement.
{"formula": "SrIrInGa", "space_group": "R3m", "property": "plasma frequency and Fermi velocity", "method": {"name": "r²SCAN", "program": "The DFT code and BoltzTraP2 26.3.1", "known_error": "In our tests on 28 metals, its plasma frequencies missed the measured ones by 13% in the median and were mostly too high, most of all in the magnets Fe and FeSn, at 1.7 and 2.6 times the measured."}, "notes": ["BoltzTraP2 interpolated the bands from 264 irreducible k-points. The sums over the Fermi surface are at 300 K, without spin–orbit coupling. The plasma frequency is Drude's, unscreened. All electrons are taken to have one mean free path λ, which isn't calculated. Correlations that make electrons heavier are left out."], "structure": {"cell": {"a": 4.404, "c": 17.309}, "sites": [["Sr", "3a", 0, 0, 0], ["Ir", "3a", 0, 0, 0.1989], ["In", "3a", 0, 0, 0.8014], ["Ga", "3a", 0, 0, 0.5469]], "relaxed_in": "r²SCAN", "starting_structure": "a calculated one from the Alexandria database"}, "values": {"plasma_frequency_eV": 3.83, "rms_fermi_velocity_1e5_m_per_s": 6.39, "resistivity_times_mean_free_path_1e-16_ohm_m2": 24.9, "lowest_plasma_frequency_eV": 1.99, "highest_plasma_frequency_eV": 4.47, "resistivity_times_mean_free_path_along_best_axis_1e-16_ohm_m2": 18.8, "resistivity_times_mean_free_path_along_worst_axis_1e-16_ohm_m2": 70.2}, "ground_state": {"method": "r²SCAN", "program": "dft", "energy_above_hull_meV_per_atom": 135, "magnetic_order": "none"}, "notes_on_the_results": {"notes": ["The plasma frequency is 4.47 eV in the ab plane and 1.99 along c, with a root mean square of 3.83. On their own k-mesh, these sums have 0.33 states per eV and atom at the Fermi level.", "The resistivity times λ is 18.8 × 10⁻¹⁶ Ω m² in the ab plane and 70.2 along c, with a harmonic mean of 24.9."]}, "run_times": {"this_property": ["r²SCAN single point with band energies, 3 runs (4 atoms, 500 k-points): from 18 s (bands at 98 k-points) to 25 s (bands at 320 k-points) on 4 vCPUs (Intel Xeon), summing to 68 s.", "BoltzTraP2, band interpolation and Boltzmann transport, 2 runs (4 atoms, 3 bands): 9 s (98 irreducible k-points) and 9 s (264 irreducible k-points) on 4 vCPUs (AMD EPYC).", "Together these used 5.7 vCPU-minutes."]}}